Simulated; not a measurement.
{"formula": "Sm3MnAlS7", "space_group": "P6_3", "property": "effective masses", "method": {"name": "r²SCAN without spin–orbit coupling or phonons, as the bare bands' conductivity masses, averaged over each edge's carriers at 300 K", "program": "Our DFT code and BoltzTraP2 26.3.1", "known_error": "We have no test on magnets, whose masses depend strongly on the functional."}, "notes": ["A carrier's mass is the harmonic mean over directions.", "The distance to the next band is the least at one k-point, among the states within 0.1 eV of the edge.", "Real 4f levels, which are left out, can lie within the gap, and then take the place of a band edge.", "Spin–orbit coupling splits a degenerate valence top, and can make the holes' density-of-states mass lighter.", "The moments are held in their order, which a real crystal may have lost at 300 K. Another order, even of nearly the same energy, can halve or double a heavy mass.", "Coordinates of k are in the reciprocal axes of the conventional cell.", "The remaining notes are on the crystal's structure and ground state.", "Sm is calculated as trivalent, with its 4f electrons held in the core, so their moment and levels are left out. Its PAW file is pslibrary's, regenerated with an added f projector that was set by agreement with VASP.", "Sm's empty 4f level may really lie below the conduction band, and narrow the gap.", "r²SCAN can choose the wrong magnetic order, or give one to a crystal that really has none."], "caution": "The crystal's structure or ground state is in some doubt; see the notes after the results.", "values": {"electron_mass_mₑ": 2.8, "electron_masses_by_direction_mₑ": {"in the ab plane": 5.1, "along c": 1.5}, "electron_density_of_states_mass_mₑ": 3.7, "effective_density_of_conduction_states_at_300_K_per_cm3": 1.8e+20, "conduction_bottom_at": "near k = (0.33, 0.33, 0.41)", "distance_to_the_next_conduction_band_of_its_spin_eV": 0.01, "hole_mass_mₑ": 2.4, "hole_masses_by_direction_mₑ": {"in the ab plane": 2.6, "along c": 2.2}, "hole_density_of_states_mass_mₑ": 4.0, "effective_density_of_valence_states_at_300_K_per_cm3": 2e+20, "valence_top_at": "A", "distance_to_the_next_valence_band_of_its_spin_eV": 0.0}, "structure": {"cell": {"a": 9.856, "c": 6.156}, "sites": [["Sm", "6c", 0.15, 0.3784, 0], ["Mn", "2a", 0, 0, 0.3104], ["Al", "2b", "1/3", "2/3", 0.4221], ["S", "2b", "1/3", "2/3", 0.784], ["S", "6c", 0.0954, 0.5745, 0.2715], ["S", "6c", 0.0991, 0.2397, 0.5751]], "relaxed_in": "r²SCAN", "starting_structure": "a calculated one from the Materials Project"}, "ground_state": {"method": "r²SCAN", "program": "our DFT code", "energy_above_hull_meV_per_atom": 0, "magnetic_order_without_4f_moments": "antiferromagnetic"}, "notes_on_the_results": {"notes": ["The conduction band comes within 0.02 eV of its bottom at a point near k = (0.3, 0.34, 0.41) too.", "Two bands of one spin meet at the valence top.", "The remaining notes are on the crystal's structure and ground state.", "Without a U, the gap in r²SCAN of a compound with moments on an open d shell can be several times too narrow."]}, "run_times": {"this_property": ["Our DFT code, r²SCAN single point with band energies, 6 runs (24 atoms, 96 k-points, spin-polarised): from 27 s (bands at 2 k-points) to 2.7 min (bands at 320 k-points) on 16 vCPUs (AMD EPYC), summing to 11 min.", "BoltzTraP2, band interpolation and Boltzmann transport (24 atoms, 10 bands, 475 irreducible k-points): 6 s on 4 vCPUs (AMD EPYC).", "Together these used 3.0 vCPU-hours."]}}